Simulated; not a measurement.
{"formula": "ZrCu3", "space_group": "Pmmn", "property": "plasma frequency and Fermi velocity", "method": {"name": "r²SCAN", "program": "The DFT code and BoltzTraP2 26.3.1", "known_error": "In our tests on 28 metals, its plasma frequencies missed the measured ones by 13% in the median and were mostly too high, most of all in the magnets Fe and FeSn, at 1.7 and 2.6 times the measured."}, "notes": ["BoltzTraP2 interpolated the bands from 5400 irreducible k-points. The sums over the Fermi surface are at 300 K, without spin–orbit coupling. The plasma frequency is Drude's, unscreened. All electrons are taken to have one mean free path λ, which isn't calculated. Correlations that make electrons heavier are left out."], "caution": "The crystal's structure or ground state is in some doubt; see the notes after the results.", "structure": {"origin_choice": 2, "cell": {"a": 4.432, "b": 5.701, "c": 4.493}, "sites": [["Zr", "2a", 0.25, 0.25, 0.1586], ["Cu", "2b", 0.25, 0.75, 0.1974], ["Cu", "4e", 0.25, 0.5108, 0.6626]], "relaxed_in": "r²SCAN", "starting_structure": "a calculated one from the Alexandria database"}, "values": {"plasma_frequency_eV": 4.14, "rms_fermi_velocity_1e5_m_per_s": 4.0, "resistivity_times_mean_free_path_1e-16_ohm_m2": 12.1, "lowest_plasma_frequency_eV": 3.42, "highest_plasma_frequency_eV": 4.87, "resistivity_times_mean_free_path_along_best_axis_1e-16_ohm_m2": 8.78, "resistivity_times_mean_free_path_along_worst_axis_1e-16_ohm_m2": 17.3}, "ground_state": {"method": "r²SCAN", "program": "dft", "energy_above_hull_meV_per_atom": 45, "magnetic_order": "none"}, "notes_on_the_results": {"notes": ["The plasma frequency is 4.87 eV along b, 4.00 along c and 3.42 along a, with a root mean square of 4.14. On their own k-mesh, these sums have 0.58 states per eV and atom at the Fermi level.", "The resistivity times λ is 8.78 × 10⁻¹⁶ Ω m² along b, 13.1 along c and 17.3 along a, with a harmonic mean of 12.1.", "The remaining notes are on the crystal's structure and ground state.", "Learned potentials relaxed some other structures of this formula and put them higher, and DFT didn't calculate them, so one may still be lower."]}, "run_times": {"this_property": ["r²SCAN single point with band energies (8 atoms, 392 k-points, bands at 123 k-points): 22 s on 4 vCPUs (AMD EPYC).", "r²SCAN single point with band energies, 14 runs (8 atoms, 392 k-points): from 9 s (bands at 300 k-points) to 18 s (bands at 900 k-points) on 16 vCPUs, summing to 3.2 min.", "BoltzTraP2, band interpolation and Boltzmann transport, 4 runs (8 atoms, 6 bands): from 5 s (123 irreducible k-points) to 30 s (1,969 irreducible k-points) on 4 vCPUs (AMD EPYC), summing to 49 s.", "BoltzTraP2, band interpolation and Boltzmann transport (8 atoms, 6 bands, 5,400 irreducible k-points): 88 s on 32 vCPUs (AMD EPYC).", "Together these used 1.7 vCPU-hours."]}}